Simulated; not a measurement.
{"formula": "ScNi2Si2", "space_group": "I4/mmm", "property": "surface energy and work function", "of": {"face": "(0 0 1)", "termination": "half a plane of Sc, with Si at 1.16 Å beneath it as cut"}, "method": {"name": "r²SCAN on a slab", "program": "dft", "known_error": "In our r²SCAN tests, work functions were 0.2 eV too low on average and up to 0.7 (37 faces of 16 crystals), and five elements' mean surface energies within 21% of measurement; compounds' are untested."}, "notes": ["The slab has no spin, so any moment that Ni would take up at the face is left out.", "The surface stress is rough: in our test on one face of a metal, it went from 0.8 to 1.9 N/m with the mesh and the thickness.", "The cut leaves half of one plane on each side, and a face that ends in a whole plane can have very different values.", "The cut breaks 27.8 Sc–Ni (3.05 Å), 27.8 Sc–Si (2.92 Å) and 6.9 Si–Si (2.32 Å) bonds per nm², for the two new faces together.", "The slab is bare and stoichiometric. A learned potential (PET-OMat) chose its cut and starting positions, from which r²SCAN relaxed it. A reconstruction may have been missed, and no other thickness was tried."], "structure": {"cell": {"a": 3.794, "c": 9.527}, "sites": [["Sc", "2a", 0, 0, 0], ["Ni", "4d", 0, 0.5, 0.25], ["Si", "4e", 0, 0, 0.3782]], "relaxed_in": "r²SCAN", "starting_structure": "a calculated one from the Materials Project", "slab": {"atoms": 30, "thickness_A": 14.3, "surface_cell": {"a": 3.79, "b": 7.59, "gamma": 90.0}}}, "values": {"surface_energy_J_per_m2": 1.98, "work_function_eV": 3.36, "tensile_surface_stress_averaged_over_directions_N_per_m": 0.9, "outer_atoms_move_out_from_slab_middle_A": {"Sc": -0.42}}, "ground_state": {"method": "r²SCAN", "program": "dft", "energy_above_hull_meV_per_atom": 0, "magnetic_order": "none"}, "notes_on_the_results": {"notes": ["Another cut of this face gives 1.93 J/m², as the mean of its two sides."]}, "run_times": {"this_property": ["The learned potential PET-OMat, first guess at the structure, which DFT may not use (5 atoms): 9 s on 4 vCPUs (Intel Xeon).", "The learned potential PET-OMat, screening and relaxations of candidate slabs, 3 runs (at most 112 atoms): from 23 s (1 face) to 2.6 min (13 faces) on 16 vCPUs, summing to 3.6 min.", "r²SCAN relaxation in a fixed cell, 5 runs (cell with vacuum): from 14 s (15 atoms, 100 k-points, 4 steps) to 68 s (30 atoms, 50 k-points, 4 steps) on 16 vCPUs, summing to 3.3 min.", "r²SCAN single point, 6 runs: from 21 s (10 atoms, 1,710 k-points) to 59 s (40 atoms, 90 k-points, cell with vacuum) on 16 vCPUs (AMD EPYC), summing to 4.5 min.", "r²SCAN single point, 4 runs: from 37 s (15 atoms, 225 k-points, cell with vacuum) to 71 s (5 atoms, 3,240 k-points) on 4 vCPUs (AMD EPYC), summing to 3.3 min.", "Together these used 3.3 vCPU-hours.", "These runs were for 5 cuts of its faces together."]}}